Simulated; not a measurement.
{"formula": "CoSb3", "space_group": "Im-3", "property": "the optical frequencies, with the atoms that move in each", "method": {"name": "lattice dynamics at Γ, starting from the crystal as relaxed in r²SCAN+rVV10", "program": "our DFT code", "run_in": "r²SCAN+rVV10", "as_run": ["Our DFT code calculated the vibrations at Γ from displacements in r²SCAN+rVV10, for the relaxed crystal."], "in_general": "The harmonic frequencies at the zone centre of the primitive cell are calculated in the ground state's own method and magnetic order, for a metal or an insulator. They leave out the longitudinal shift, anharmonicity and the rest of the zone, so they can't show that a crystal is stable. Against 15 or more crystals' measurements, r²SCAN's and HSE06's highest frequency was typically 2 or 3% off, more if soft. Our DFT code gives the force constants, or VASP the forces on displaced atoms, from which our own scripts take them. The scripts impose the crystal's symmetry and the acoustic sum rule, and find the modes."}, "notes": ["Our DFT code calculated the vibrations at Γ from displacements in r²SCAN+rVV10, for the relaxed crystal."], "structure": {"cell": {"a": 9.02}, "sites": [["Co", "8c", 0.25, 0.25, 0.25], ["Sb", "24g", 0, 0.1586, 0.3339]], "relaxed_in": "r²SCAN+rVV10", "starting_structure": "a measured one from the Crystallography Open Database"}, "values": {"lowest_optical_vibration_at_Γ_in_cm⁻¹": 82, "highest_vibration_at_Γ_without_the_longitudinal_shift_in_cm⁻¹": 274}, "notes_on_the_results": {"notes": ["Optical vibrations at Γ in cm⁻¹, each with the element that has the largest share of its kinetic energy: 82 (×3, 98% Sb), 87 (×3, 100% Sb), 113 (×3, 100% Sb), 117 (80% Sb), 123 (×3, 90% Sb), 135 (×2, 80% Sb), 136 (×2, 100% Sb), 147 (×3, 96% Sb), 154 (×3, 100% Sb), 155 (100% Sb), 179 (×3, 90% Sb), 182 (100% Sb), 182 (×3, 100% Sb), 190 (×2, 100% Sb), 248 (×3, 87% Co), 254 (80% Co), 258 (×3, 89% Co), 267 (×2, 80% Co), 274 (×3, 85% Co). In a polar crystal these are the transverse frequencies.", "Each element's frequency in cm⁻¹, if one of its atoms moved in every primitive cell, all in step, with the other atoms held, as a root mean square over sites and directions: Co 245 and Sb 146. The root mean square of all the frequencies at Γ, with the three acoustic ones as zero, is 176 cm⁻¹."]}, "run_times": {"this_calculation": ["Our DFT code, r²SCAN+rVV10 finite-difference Γ-point phonons with their ground state (16 atoms, 5×5×5 k-mesh): 6.3 min on 16 vCPUs (AMD EPYC)."]}}